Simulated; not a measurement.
{"formula": "GdTaSi", "space_group": "P4/nmm", "property": "optical response and colour of a metal", "method": {"name": "r²SCAN", "program": "dft", "known_error": "In our tests on 21 metals, its reflectance near 633 nm missed the measured one by 4 percentage points in the median, but by 19 to 28 in copper, TiN and AuAl₂, and in an earlier test by 38 in VN."}, "notes": ["The spectrum is that of independent particles, without local fields or spin–orbit coupling. The free electrons' damping isn't calculated, but taken as 0.1 eV. The transitions between bands are smeared by 0.1 eV, and their lifetimes, which would smooth peaks and dips, are left out.", "A reflectance is a flat surface's at normal incidence, and the colour is that of its mirror reflection in daylight. They and ε are means over polarisations. The film is free-standing and has that mean ε, and the sunlight is AM1.5G. The sphere is far smaller than the wavelength, and a value for a range is a mean over photon energy.", "These are the figures of the magnetic order that is given, and can change much with that order. The plasma energy and colour can be far off if the moments are false. r²SCAN misplaces the f levels of Gd, so the transitions from or to them are unreliable.", "The lowest plasmon is taken as the first energy at which ε₁ rises through zero with an ε₂ under 2, or under 5 if that zero is sharp. The strongest peak of energy loss can lie far higher. Over 8 eV ε₁ often grazes zero, so the plasmon can be many eV wide, and another zero could have counted. Its energy hasn't been tested against measurement.", "The remaining notes are on the crystal's structure and ground state.", "r²SCAN can choose the wrong magnetic order in a metal."], "values": {"unscreened_plasma_energy_of_free_electrons_eV": 3.7, "least_unscreened_plasma_energy_over_polarisations_eV": 1.94, "polarisation_of_plasmon_and_onset": "across c", "lowest_plasmon_eV": 16.31, "interband_onset_eV": null, "reflectance_percent": {"450 nm": 47, "550 nm": 49, "633 nm": 48, "650 nm": 48}, "permittivity_at_633_nm": {"ε1": 9.2, "ε2": 19}, "interband_ε2": {"0.5 eV": 15, "0.75 eV": 20, "1 eV": 18, "1.25 eV": 15, "1.5 eV": 17, "2 eV": 19, "3 eV": 17, "5 eV": 8.0}, "colour_CIELAB": {"L*": 75, "a*": 0, "b*": 2, "C*": 2}, "sunlight_absorbed_by_an_opaque_piece_percent": 51, "daylight_through_a_10_nm_film_percent": 23, "width_of_hyperbolic_range_eV": 0.21, "absorption_of_a_small_sphere_in_water_um2_per_um3": {"400 to 700 nm": 12, "700 to 1350 nm": 5.4}, "mean_interband_ε2_from_800_to_2500_nm": 17}, "structure": {"origin_choice": 2, "cell": {"a": 3.985, "c": 7.942}, "sites": [["Gd", "2c", 0.25, 0.25, 0.3549], ["Ta", "2a", 0.75, 0.25, 0], ["Si", "2c", 0.25, 0.25, 0.7696]], "relaxed_in": "r²SCAN", "starting_structure": "a calculated one from the Alexandria database"}, "ground_state": {"method": "r²SCAN", "program": "dft", "energy_above_hull_meV_per_atom": 0, "magnetic_order": "ferromagnetic"}, "notes_on_the_results": {"notes": ["The free electrons' plasma energy is 3.70 eV (4.3 across c and 1.9 along c). The plasmon is given for light polarised across c, where the crystal conducts best. That polarisation's ε₁ first rises through zero at 1.02 eV, but with an ε₂ of 17 that is too damped to count as a plasmon. The lowest zero that is sharp, or has little loss, is the plasmon at 16.31 eV.", "Up to 8 eV, the mean ε₂ of the transitions between bands has local peaks of 20 at 0.8 eV, 20 at 2.1 eV and 8.5 at 7.2 eV. For light polarised across c, the ε₂ of the transitions between bands is already over 1 at 0.3 eV, the lowest energy that is looked at, so no onset is given. A clear window, in which it stays under 1 just above the plasmon, is looked for only where the plasmon lies under 5 eV.", "The absorption of a small sphere of it in water has no strong, clear peak between 0.5 and 5 eV, but rises to 52 μm² per μm³ by 5 eV. The sphere's plasmon needs ε₁ near −3.5 and a small ε₂.", "From 0.39 eV to 0.60 eV the crystal is hyperbolic: ε₁ is negative for one polarisation and positive for another, and in both larger in size than ε₂. The loss matters least at 0.48 eV, where ε is −50 + 32i across c and 24 + 16i along c. Its lower end is set by the positive ε₁, and just beyond it ε is 14 + 15i along c. Its upper end is set by the negative ε₁, and just beyond it ε is −23 + 23i across c."]}, "run_times": {"this_property": ["r²SCAN single point with independent-particle optics (6 atoms, 784 k-points, 196-point k-mesh for the optics, 115 bands, k·p interpolation between the k-points, spin-polarised): 2.1 min on 4 vCPUs (Intel Xeon)."]}}